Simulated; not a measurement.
{"material": "amorphous Si₀.₉Al₀.₁O₁.₉₅ on GaN", "family": "amorphous insulators on GaN and silicon carbide", "design": {"channel": "GaN", "host": "Si", "guest": "Al", "share": 0.1, "nitrogen": 0}, "what": "one cell of amorphous Si₀.₉Al₀.₁O₁.₉₅", "formula": "Al4O78Si36", "method": "Quenched from the melt with the learned potential PET-MAD, which also gave the vibrations, and relaxed with its cell in r²SCAN (our DFT code). The gap with vibrations is from one snapshot, so its difference from the gap at rest is noisy. A gap is at Γ. It passes over one filled level for every 20 anions, and up to as many empty ones that are spread over fewer than ten atoms. The optical permittivity is from r²SCAN in VASP.", "check_against_measurements": {"summary": "Barriers for holes were compared with 18 photoemission values from three groups, mostly of simple oxides on GaN. A change of insulator within one group's values was 0.63 eV off, against 1.03 eV for predicting no change, but among the metal oxides alone it was hardly better than predicting no change. Barriers for electrons failed the same check (1.6 eV off, no better than no change), and oxynitrides, the interface's own dipole and the other properties are unchecked.", "properties": {"barrier for holes": {"bar": "missed, with an error in a change of 0.63 eV, where 0.5 was allowed and predicting no change gives 1.03", "least_change_taken_as_resolved": "0.65 eV"}}, "failed": {"barrier for electrons": "an error in a change of 1.63 eV, against a bar of 0.50 and 1.60 for predicting no change"}}, "caveats": ["The hybrid's gaps of these glasses can miss those of real films by about 2 eV either way. Silica's is 9.9 eV against a measured 8.9 (Afanas'ev and Stesmans, 2000), and MgO's barriers on GaN are 2.3 eV for holes and 0.1 for electrons, against a measured 1.2 and 2.8 (Supardan and colleagues, 2019)."], "caution": "Some of these results are doubtful; see the notes after them.", "quench_ps": 13.8, "partly_crystallised": false, "density_g_cm3": 2.254, "optical_permittivity_zz": 2.153, "gap_ev": {"r2scan": 5.466, "hse06": 6.598, "dielectric_dependent_pbe0": 9.6, "dielectric_dependent_pbe0_with_vibrations": 9.193}, "cations": {"Al": {"anions_around": 3.75, "median_bond_angstrom": 1.722}, "Si": {"anions_around": 4.0, "median_bond_angstrom": 1.621}}, "largest_force_left_ev_angstrom": 0.036, "structure_from_learned_potential": {"lattice_angstrom": [[12.012, 0.0, 0.0], [0.0, 12.012, 0.0], [0.0, 0.0, 12.012]], "sites_fractional": [["Si", 0.1718, 0.983, 0.3739], ["O", 0.6825, 0.7418, 0.7566], ["Si", 0.0012, 0.6047, 0.9839], ["O", 0.5071, 0.0587, 0.3982], ["O", 0.2799, 0.7654, 0.1807], ["O", 0.6605, 0.5686, 0.6123], ["O", 0.2598, 0.3948, 0.8756], ["Si", 0.1233, 0.3291, 0.1736], ["O", 0.5184, 0.2796, 0.7654], ["Al", 0.6368, 0.3911, 0.0381], ["O", 0.2717, 0.5652, 0.7127], ["O", 0.2433, 0.0674, 0.2952], ["O", 0.6123, 0.9449, 0.6996], ["O", 0.8535, 0.6536, 0.683], ["Si", 0.7693, 0.0609, 0.2459], ["O", 0.9382, 0.0992, 0.5124], ["O", 0.0778, 0.2585, 0.8787], ["O", 0.5296, 0.4856, 0.022], ["O", 0.2096, 0.7006, 0.555], ["O", 0.7726, 0.7131, 0.4117], ["O", 0.231, 0.8613, 0.3713], ["O", 0.1228, 0.5455, 0.9728], ["O", 0.9541, 0.7741, 0.3118], ["O", 0.8956, 0.5595, 0.3092], ["O", 0.8779, 0.349, 0.8843], ["Si", 0.0513, 0.8567, 0.9957], ["Si", 0.2011, 0.2802, 0.9208], ["O", 0.7721, 0.1109, 0.372], ["Si", 0.2453, 0.8623, 0.8387], ["Si", 0.9427, 0.5799, 0.6176], ["Si", 0.4795, 0.1842, 0.4376], ["O", 0.433, 0.4377, 0.2555], ["Si", 0.323, 0.0958, 0.8074], ["O", 0.4823, 0.873, 0.2817], ["O", 0.9613, 0.6338, 0.4949], ["O", 0.3306, 0.5586, 0.0247], ["Si", 0.5687, 0.9651, 0.3226], ["Si", 0.3444, 0.5043, 0.6153], ["O", 0.5447, 0.276, 0.3643], ["O", 0.6537, 0.1164, 0.8216], ["O", 0.1839, 0.7696, 0.76], ["Si", 0.2355, 0.6191, 0.4513], ["Si", 0.8682, 0.1804, 0.4356], ["O", 0.3741, 0.8275, 0.8495], ["Si", 0.8439, 0.327, 0.6358], ["O", 0.0317, 0.8716, 0.1279], ["O", 0.1977, 0.3507, 0.0528], ["O", 0.4344, 0.8783, 0.0552], ["Si", 0.4752, 0.8279, 0.9405], ["O", 0.3775, 0.379, 0.6364], ["Al", 0.4218, 0.8036, 0.1733], ["O", 0.6652, 0.9059, 0.3961], ["O", 0.1807, 0.8677, 0.9573], ["Al", 0.0416, 0.0382, 0.5824], ["Si", 0.6974, 0.8054, 0.476], ["Si", 0.4309, 0.2603, 0.6674], ["Si", 0.2432, 0.7475, 0.3037], ["Si", 0.1795, 0.6606, 0.6819], ["Si", 0.9495, 0.2499, 0.8311], ["O", 0.9418, 0.2348, 0.335], ["O", 0.5965, 0.3188, 0.1565], ["Si", 0.5744, 0.0084, 0.813], ["Si", 0.7282, 0.6191, 0.7191], ["Si", 0.2361, 0.4794, 0.9797], ["O", 0.3247, 0.1827, 0.7043], ["O", 0.3455, 0.2074, 0.422], ["O", 0.3448, 0.6624, 0.3692], ["O", 0.6415, 0.0253, 0.2229], ["O", 0.012, 0.734, 0.9608], ["O", 0.851, 0.9537, 0.2295], ["O", 0.4478, 0.0535, 0.8244], ["O", 0.9508, 0.5831, 0.1058], ["O", 0.4467, 0.5867, 0.5922], ["O", 0.5006, 0.2015, 0.5687], ["O", 0.1574, 0.0177, 0.5027], ["O", 0.9206, 0.5535, 0.893], ["O", 0.2001, 0.2802, 0.2685], ["O", 0.8688, 0.381, 0.1897], ["Si", 0.4966, 0.3183, 0.2427], ["O", 0.7684, 0.8514, 0.5814], ["O", 0.0616, 0.5954, 0.6809], ["Si", 0.6448, 0.2519, 0.8059], ["Si", 0.4638, 0.5946, 0.0414], ["O", 0.5797, 0.9054, 0.9019], ["O", 0.8187, 0.1604, 0.1658], ["O", 0.9005, 0.1267, 0.8534], ["O", 0.2432, 0.9891, 0.7875], ["O", 0.7304, 0.5199, 0.8101], ["O", 0.6588, 0.3071, 0.9235], ["O", 0.4711, 0.6531, 0.1706], ["O", 0.2658, 0.4994, 0.5004], ["O", 0.8907, 0.4543, 0.619], ["O", 0.7573, 0.4732, 0.0241], ["O", 0.8152, 0.9263, 0.7829], ["O", 0.9786, 0.9448, 0.9271], ["O", 0.8195, 0.2792, 0.5129], ["Si", 0.5635, 0.6143, 0.5292], ["Si", 0.9687, 0.8914, 0.246], ["O", 0.7341, 0.2985, 0.7111], ["O", 0.3991, 0.222, 0.2125], ["O", 0.1517, 0.6548, 0.3491], ["O", 0.0489, 0.971, 0.319], ["Si", 0.7212, 0.8639, 0.7076], ["O", 0.5836, 0.7479, 0.5207], ["Si", 0.8147, 0.4694, 0.9055], ["Si", 0.9078, 0.2528, 0.2051], ["Si", 0.9426, 0.4932, 0.2043], ["Al", 0.4595, 0.5712, 0.3007], ["O", 0.0127, 0.9967, 0.7137], ["O", 0.9506, 0.2656, 0.6964], ["O", 0.026, 0.2441, 0.1355], ["O", 0.2759, 0.1705, 0.9144], ["Si", 0.8973, 0.6727, 0.3817], ["O", 0.5573, 0.5667, 0.4049], ["O", 0.5015, 0.6953, 0.9599], ["Si", 0.9248, 0.9981, 0.8159], ["Si", 0.2976, 0.1914, 0.297], ["O", 0.0724, 0.4463, 0.213]]}, "structure_after_r2scan": {"lattice_angstrom": [[12.082, -0.182, 0.201], [-0.182, 11.769, -0.078], [0.201, -0.078, 12.272]], "sites_fractional": [["Si", 0.1691, 0.9841, 0.3706], ["O", 0.6781, 0.7406, 0.7522], ["Si", 0.0042, 0.6045, 0.9843], ["O", 0.5013, 0.0576, 0.3994], ["O", 0.2765, 0.755, 0.1869], ["O", 0.6567, 0.5613, 0.6147], ["O", 0.2614, 0.399, 0.8755], ["Si", 0.1259, 0.3257, 0.1724], ["O", 0.5221, 0.2789, 0.7572], ["Al", 0.6387, 0.3948, 0.0357], ["O", 0.2624, 0.5608, 0.7124], ["O", 0.2484, 0.066, 0.2938], ["O", 0.6093, 0.9445, 0.7059], ["O", 0.85, 0.6596, 0.6743], ["Si", 0.7679, 0.0531, 0.2531], ["O", 0.9354, 0.0928, 0.508], ["O", 0.0756, 0.2643, 0.8713], ["O", 0.5313, 0.4868, 0.0279], ["O", 0.218, 0.7012, 0.5591], ["O", 0.7795, 0.7211, 0.4113], ["O", 0.2196, 0.8576, 0.37], ["O", 0.1278, 0.5527, 0.9698], ["O", 0.9659, 0.7723, 0.3055], ["O", 0.8983, 0.5584, 0.3082], ["O", 0.8744, 0.3487, 0.8791], ["Si", 0.0469, 0.8651, 0.9938], ["Si", 0.197, 0.2821, 0.9153], ["O", 0.7693, 0.107, 0.3759], ["Si", 0.2444, 0.8601, 0.843], ["Si", 0.9412, 0.5862, 0.6107], ["Si", 0.4784, 0.1882, 0.4322], ["O", 0.4411, 0.4372, 0.2574], ["Si", 0.3237, 0.0945, 0.8059], ["O", 0.4763, 0.8674, 0.2864], ["O", 0.9612, 0.6404, 0.4904], ["O", 0.331, 0.5543, 0.0344], ["Si", 0.5638, 0.961, 0.3279], ["Si", 0.3418, 0.5029, 0.619], ["O", 0.5511, 0.2756, 0.357], ["O", 0.6527, 0.1195, 0.8243], ["O", 0.1828, 0.7655, 0.7661], ["Si", 0.2422, 0.6155, 0.4576], ["Si", 0.8679, 0.1759, 0.4362], ["O", 0.3697, 0.8238, 0.8606], ["Si", 0.8468, 0.3267, 0.6342], ["O", 0.025, 0.8883, 0.1224], ["O", 0.1919, 0.3506, 0.0477], ["O", 0.4277, 0.8807, 0.0625], ["Si", 0.4683, 0.8293, 0.9486], ["O", 0.3773, 0.3785, 0.6423], ["Al", 0.4169, 0.8025, 0.177], ["O", 0.6569, 0.9035, 0.3996], ["O", 0.1774, 0.8752, 0.9585], ["Al", 0.0376, 0.0389, 0.5774], ["Si", 0.6997, 0.809, 0.4779], ["Si", 0.4344, 0.2605, 0.6642], ["Si", 0.2402, 0.7396, 0.3089], ["Si", 0.178, 0.6601, 0.6818], ["Si", 0.9491, 0.2528, 0.8246], ["O", 0.9413, 0.2338, 0.3359], ["O", 0.6049, 0.3203, 0.153], ["Si", 0.5708, 0.0096, 0.8178], ["Si", 0.7266, 0.6177, 0.7157], ["Si", 0.2356, 0.4817, 0.9806], ["O", 0.3303, 0.1768, 0.7021], ["O", 0.3474, 0.2155, 0.4143], ["O", 0.3473, 0.6637, 0.3723], ["O", 0.6408, 0.0186, 0.229], ["O", 0.0086, 0.7373, 0.9675], ["O", 0.8474, 0.9443, 0.2409], ["O", 0.4457, 0.0554, 0.8294], ["O", 0.9565, 0.5766, 0.1048], ["O", 0.4448, 0.5897, 0.5985], ["O", 0.4993, 0.2089, 0.5596], ["O", 0.1532, 0.0217, 0.4967], ["O", 0.9276, 0.5542, 0.8916], ["O", 0.2085, 0.281, 0.2582], ["O", 0.872, 0.3754, 0.1886], ["Si", 0.505, 0.3181, 0.2398], ["O", 0.7665, 0.8621, 0.5804], ["O", 0.0568, 0.6006, 0.6731], ["Si", 0.6441, 0.2556, 0.8029], ["Si", 0.463, 0.5939, 0.0495], ["O", 0.5734, 0.9087, 0.9069], ["O", 0.821, 0.1512, 0.172], ["O", 0.8996, 0.127, 0.8481], ["O", 0.246, 0.9835, 0.7842], ["O", 0.7368, 0.5225, 0.8082], ["O", 0.6522, 0.3174, 0.9163], ["O", 0.4707, 0.6537, 0.1759], ["O", 0.2702, 0.4944, 0.5049], ["O", 0.891, 0.4569, 0.6135], ["O", 0.7605, 0.4779, 0.0199], ["O", 0.8132, 0.9245, 0.7814], ["O", 0.9783, 0.9456, 0.9182], ["O", 0.8223, 0.2753, 0.5152], ["Si", 0.5635, 0.6107, 0.5349], ["Si", 0.97, 0.8946, 0.2442], ["O", 0.7368, 0.2992, 0.71], ["O", 0.4078, 0.2187, 0.2095], ["O", 0.1556, 0.6401, 0.3609], ["O", 0.049, 0.978, 0.3149], ["Si", 0.7184, 0.8661, 0.7062], ["O", 0.5897, 0.7458, 0.5289], ["Si", 0.8166, 0.4724, 0.9015], ["Si", 0.9102, 0.2469, 0.2088], ["Si", 0.9472, 0.4904, 0.2045], ["Al", 0.4633, 0.5733, 0.3057], ["O", 0.0113, 0.9978, 0.7072], ["O", 0.9523, 0.2689, 0.6925], ["O", 0.0291, 0.235, 0.1404], ["O", 0.2688, 0.1707, 0.908], ["Si", 0.9015, 0.6751, 0.3793], ["O", 0.554, 0.5659, 0.4113], ["O", 0.4976, 0.6966, 0.9677], ["Si", 0.9248, 0.9967, 0.811], ["Si", 0.3029, 0.1934, 0.2922], ["O", 0.0752, 0.4442, 0.2136]]}, "notes_on_the_results": {"known_limit": "Against 12 measured cases on GaN and SiC, ten of this method's conduction edges were within about 0.8 eV, as often high as low. MgO's was about 3 eV too low, and that of an oxide of Al and Ti 1.5 eV too high. So a change in the barrier for electrons between insulators was no better than predicting none. "}, "run_times": ["r²SCAN and HSE06 on the channel's crystal in our DFT code (4 atoms): 11 s on 16 vCPUs (Intel Xeon).", "melt, quench and vibrations of the glass with PET-MAD, 6 runs (118 atoms): 2,426 to 2,746 s each on 4 vCPUs (AMD EPYC).", "r²SCAN relaxation of the glass in our DFT code, 6 runs (118 atoms): 82 to 181 s each on 16 vCPUs (AMD EPYC, Intel Xeon).", "levels of the glass in our DFT code, once with HSE06 and twice with dielectric-dependent PBE0, 6 runs (118 atoms): 219 to 574 s each on 16 vCPUs (AMD EPYC, Intel Xeon).", "melt and quench of the insulator on the channel with PET-MAD, 10 runs (298 atoms): 605 to 1,744 s each on 16 vCPUs (AMD EPYC, Intel Xeon).", "r²SCAN relaxation of the stack in our DFT code, 10 runs (388 atoms): 229 to 1,072 s each on 16 vCPUs (AMD EPYC, Intel Xeon)."]}